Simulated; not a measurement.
{"formula": "Cs4U3PuS8", "space_group": "R-3m", "property": "electric field gradients and quadrupole couplings", "method": {"name": "r²SCAN+rVV10", "program": "dft", "known_error": "In our tests on 74 crystals, none a known magnet or with a U, 83 quadrupole couplings lay typically 10% from the measured ones, but small ones can be far off, and in four salts with nearly degenerate d orbitals Fe's Mössbauer splittings were mostly 1.6 to 3 times too large."}, "notes": ["Spin–orbit coupling is left out, which can move the gradients at and beside U and Pu. In our tests it moved some heavy elements' by next to nothing, and Bi's in Bi₂Se₃ by over half.", "The gradients are those of the magnetic state, whose order, uneven filling of the orbitals or slight distortion can give a site a gradient or an asymmetry that the structure's symmetry forbids.", "The remaining notes are on the crystal's structure and ground state.", "A partly filled 5f shell has several states in r²SCAN, and a calculation can end in one that is up to 0.1 eV per atom above the lowest, with another gap and another ranking of the magnetic orders.", "The ground state's moments on uranium and plutonium are the spins alone, without the orbital moments that spin–orbit coupling brings. The real moments on uranium and plutonium, and their order, may be quite different, or they may vanish.", "r²SCAN puts the filled 5f levels of uranium and plutonium too high and the empty ones too low, which can close a gap, and then makes its magnetic order unreliable.", "r²SCAN+rVV10 can give a metal moments that are too large, or that the real one lacks, and can choose the wrong order."], "caution": "Some of these results are doubtful; see the notes after them.", "structure": {"cell": {"a": 8.315, "c": 24.093}, "sites": [["Cs", "3a", 0, 0, 0], ["Cs", "9e", 0.5, 0, 0], ["U", "9d", 0.5, 0, 0.5], ["Pu", "3b", 0, 0, 0.5], ["S", "6c", 0, 0, 0.2285], ["S", "18h", 0.1654, 0.8346, 0.1049]], "relaxed_in": "r²SCAN+rVV10", "starting_structure": "a calculated one from the Alexandria database"}, "values": {"sites": null}, "ground_state": {"method": "r²SCAN+rVV10", "program": "dft", "energy_above_hull_meV_per_atom": 0, "magnetic_order": "ferromagnetic", "kind_of_order_is_decided_in_this_method": false}, "notes_on_the_results": {"notes": ["The gradients are for atoms at rest. Vzz is the tensor's principal value of largest size, in 10²¹ V/m², and η its asymmetry. C_Q is the size of eQVzz/h, for ³³S, which has spin 3/2 and Q = −69.4 mb (Stone, IAEA, INDC(NDS)-0833, 2021). A site's number counts its element's sites in the structure's order. None is given as a value, since a gradient at S didn't settle.", "The gradient at S1 didn't settle, since its Vzz of about +0.34 changes by 0.22 on a coarser mesh of k-points.", "The gradient at S2 didn't settle, since its Vzz of about +0.40 changes by 0.22 on a coarser mesh of k-points.", "Vzz at other sites: Cs1 −16.3, Cs2 −15.8, U +11.5 to +14.1, Pu −9.03. Vzz at U and Pu is unsure, since the f shell may be partly filled, and this calculation can't be relied on for which of its orbitals are filled.", "At another element's site that isn't called unsure, a coarser mesh of k-points may change the gradient by up to a quarter, or by 0.04 × 10²¹ V/m² where it is small.", "The remaining notes are on the crystal's structure and ground state.", "The magnetic order is undecided, since an order that lay near or below parallel spins in rougher runs has no final run on this structure.", "A distortion to a lower symmetry strains the crystal by up to 0.4%, which is averaged out in the structure that is given.", "Spin–orbit coupling takes the ground state's density of states at the Fermi level from 0.18 to 0.32 per eV per atom."]}, "run_times": {"this_property": ["r²SCAN+rVV10 single point with electric field gradients, with its SCF unconverged, 2 runs (16 atoms, 400 k-points, spin-polarised): 5.9 to 48 min each on 16 vCPUs.", "r²SCAN+rVV10 single point with electric field gradients (16 atoms, 400 k-points, spin-polarised): 49 min on 32 vCPUs (Intel Xeon).", "r²SCAN+rVV10 single point with electric field gradients (16 atoms, 192 k-points, spin-polarised): 26 min on 16 vCPUs (Intel Xeon).", "Together these used 47 vCPU-hours."]}}